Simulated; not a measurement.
{"formula": "Mg2Co3Sn", "space_group": "P6_3/mmc", "property": "magnetocrystalline anisotropy and orbital moments", "method": {"name": "r²SCAN with spin–orbit coupling, in the projected form, by second variation, summed by tetrahedra, without the spins' canting", "program": "dft", "known_error": "On 20 ferromagnetic metals in our tests, given their measured structures and orders, it had the measured easy direction for 16 and the anisotropy constant within a factor of two for 10, but another order can reverse its sign. r²SCAN has no unique form for spins that can tilt. On 60 random magnets with small cells, in the DFT code but with smearing, older PAW data and coarser k-meshes, the spin–orbit part in its multicollinear form, which we trust less, differed from the projected form's by a median of 21%, and had the other sign for 6."}, "notes": ["The anisotropy field is 2K/M, the magnetic hardness is √(K/μ₀M²), and the bound on the energy product is for a coercivity as large as that field.", "The anisotropy is for 0 K, and includes the dipolar energy. We haven't tested the orbital moments against measurements.", "The remaining notes are on the crystal's structure and ground state.", "r²SCAN puts the magnetic metals Cr, Fe and Co too low in energy beside many of their compounds, so one that has been made can seem unstable, most of all where that element is among its competing phases.", "r²SCAN can give a metal moments that are too large, or that the real one lacks, and can choose the wrong order."], "caution": "The crystal's structure or ground state is in some doubt; see the notes after the results.", "values": {"anisotropy_constant_MJ_per_m3": 2.72, "anisotropy_energy_meV_per_magnetic_atom": 0.52, "easy_axis": "c", "direction_is_clear_of_the_k_point_error": true, "anisotropy_field_T": 12, "magnetic_hardness_parameter": 3.19, "bound_on_the_energy_product_kJ_per_m3": 67, "spin_magnetisation_T": 0.58, "orbital_moments_μB": {"spins along c": {"Co": 0.102, "Sn": -0.006}, "spins along a": {"Co": 0.074, "Sn": 0.0}}}, "structure": {"cell": {"a": 5.054, "c": 8.309}, "sites": [["Mg", "4f", "1/3", "2/3", 0.072], ["Co", "6h", 0.8223, 0.6446, 0.25], ["Sn", "2a", 0, 0, 0]], "relaxed_in": "r²SCAN", "starting_structure": "a calculated one from the Alexandria database"}, "ground_state": {"method": "r²SCAN", "program": "dft", "energy_above_hull_meV_per_atom": 118, "magnetic_order": "ferromagnetic", "kind_of_order_is_decided_in_this_method": false}, "notes_on_the_results": {"notes": ["Spin–orbit coupling is added to the collinear state by second variation. In r²SCAN the spin moments within atomic spheres are Mg −0.07, Co 1.71 μB.", "The easy axis is c. Spins at right angles to it, along a, cost 0.52 meV per magnetic atom more, so K = 2.72 MJ/m³, to within about 0.10 from the k-points and how they are summed.", "In meV per magnetic atom, the energy along a less that along c is made of +0.50 from spin–orbit coupling in second variation with smearing, +0.04 from removing the smearing and −0.02 from the dipolar fields between the atoms (without a sample's shape). Half the change in each element's spin–orbit energy is Mg +0.00, Co +0.41, Sn +0.08. That splits what two elements cause together equally between them, and would add up to the first part if second order were exact.", "Orbital moments are means over a site's atoms, projected on orthogonalised (Löwdin) atomic orbitals, in second variation, and positive where parallel to the atom's spin.", "The dipolar part is summed over the spin density of the run without spin–orbit coupling. It leaves out each atom's field on itself, taking an atom to be all the points that lie nearest to it.", "In its projected form, r²SCAN sees the spin density only along the direction that is being tested, so a tilt of the spins away from that direction has no exchange field. Symmetry lets the spins cant when they lie along some of these directions. The projected form leaves out the energy of that canting, which can exceed the whole anisotropy, and reverse its sign.", "The finest k-mesh has 8,640 points. The directions' energies are summed on it by tetrahedra, which have no smearing but converge more slowly with the k-mesh. The density, the spin and orbital moments and the elements' shares have a Gaussian smearing of 0.1 eV. The PAW data and the cutoff, of 561 eV, are the defaults of the DFT code.", "The remaining notes are on the crystal's structure and ground state.", "The magnetic order is undecided, since the lowest states are too close to rank with confidence."]}, "run_times": {"this_property": ["r²SCAN single point (12 atoms, 320 k-points, spin-polarised): 32 s on 4 vCPUs (Intel Xeon).", "NumPy and SciPy, dipolar sum over the spin density: 6 s on 4 vCPUs (Intel Xeon).", "r²SCAN single point with force-theorem magnetic anisotropy, continued from the converged state, 2 runs (12 atoms, 320 k-points, spin-polarised): 8.4 min (2,560-point k-mesh for the non-self-consistent bands) and 46 min (8,640-point k-mesh for the non-self-consistent bands) on 4 vCPUs (Intel Xeon).", "Together these used 3.7 vCPU-hours."]}}